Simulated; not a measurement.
{"formula": "Li3Ca2RuO6", "space_group": "C2/m", "property": "electric field gradients and quadrupole couplings", "method": {"name": "r²SCAN", "program": "dft", "known_error": "In our tests on 74 crystals, none a known magnet or with a U, 83 quadrupole couplings lay typically 10% from the measured ones, but small ones can be far off, and in four salts with nearly degenerate d orbitals Fe's Mössbauer splittings were mostly 1.6 to 3 times too large."}, "notes": ["The gradients are for atoms at rest. Vzz is the tensor's principal value of largest size. A coupling is the size of eQVzz/h, for the isotope's tabulated quadrupole moment Q (Stone, IAEA, INDC(NDS)-0833, 2021). A site's number counts its element's sites in the structure's order.", "The gradients are those of the magnetic state, whose order, uneven filling of the orbitals or slight distortion can give a site a gradient or an asymmetry that the structure's symmetry forbids. Where it makes a site's atoms differ, the largest is given. An NQR line leaves out the hyperfine field of that order, which would split it.", "The remaining notes are on the crystal's structure and ground state.", "r²SCAN can choose the wrong magnetic order, or give one to a crystal that really has none."], "caution": "The crystal's structure or ground state is in some doubt; see the notes after the results.", "values": {"sites": {"Li1": {"Vzz_1e21_V_per_m2": 0.17, "asymmetry": 0.73, "Vzz_axis": "at 78° to its shortest bond (to O)", "isotope": "7Li", "quadrupole_coupling_size_MHz": 0.165, "highest_NQR_line_MHz": 0.089}, "Li2": {"Vzz_1e21_V_per_m2": -0.182, "asymmetry": 0.72, "Vzz_axis": "towards a neighbouring O", "isotope": "7Li", "quadrupole_coupling_size_MHz": 0.176, "highest_NQR_line_MHz": 0.095}, "Ca": {"Vzz_1e21_V_per_m2": 2.27, "asymmetry": 0.36, "isotope": "43Ca", "quadrupole_coupling_size_MHz": 2.24, "highest_NQR_line_MHz": 0.474}, "Ru": {"Vzz_1e21_V_per_m2": 2.15, "asymmetry": 0.48, "isotope": "101Ru", "quadrupole_coupling_size_MHz": 23.9, "highest_NQR_line_MHz": 6.9}, "O1": {"Vzz_1e21_V_per_m2": 7.13, "asymmetry": 0.1, "isotope": "17O", "quadrupole_coupling_size_MHz": 4.41, "highest_NQR_line_MHz": 1.32}, "O2": {"Vzz_1e21_V_per_m2": 6.73, "asymmetry": 0.09, "isotope": "17O", "quadrupole_coupling_size_MHz": 4.17, "highest_NQR_line_MHz": 1.25}}}, "structure": {"cell": {"a": 5.482, "b": 9.935, "c": 5.162, "beta": 108.27}, "sites": [["Li", "2a", 0, 0, 0], ["Li", "4g", 0, 0.3759, 0], ["Ca", "4h", 0, 0.1699, 0.5], ["Ru", "2d", 0, 0.5, 0.5], ["O", "4i", 0.2713, 0, 0.7317], ["O", "8j", 0.2115, 0.3593, 0.738]], "relaxed_in": "r²SCAN", "starting_structure": "a calculated one from the Alexandria database"}, "ground_state": {"method": "r²SCAN", "program": "dft", "energy_above_hull_meV_per_atom": 35, "magnetic_order": "antiferromagnetic"}, "notes_on_the_results": {"notes": ["The remaining notes are on the crystal's structure and ground state.", "Without a U, the gap in r²SCAN of a compound with moments on an open d shell can be several times too narrow.", "The ground state leaves out spin–orbit coupling, which is strong on Ru, and can change or remove the moments, and with them the order and any gap."]}, "run_times": {"this_property": ["r²SCAN single point with electric field gradients (24 atoms, 144 k-points, spin-polarised): 47 s on 16 vCPUs (Intel Xeon)."]}}